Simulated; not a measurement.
{"formula": "LuFe2O4", "space_group": "R-3m", "property": "sound speeds, the Debye temperature, and rough estimates of the thermal conductivity", "method": {"name": "Christoffel's equation for sound, starting from the crystal as relaxed in optB88-vdW", "program": "VASP 6.6.1", "in_general": "The elastic constants, from strained cells in the ground state's own method, give the speeds and the Debye temperature. Cahill's model gives the conductivity of a glass, and Slack's formula a rough one for the crystal, with no scattering calculated and the anharmonicity guessed from Poisson's ratio. In our test on 51 measured crystals, with r²SCAN's elastic constants, Slack's was typically off by a factor of 2.6, either way. The ground state's own program gives the stresses. Our own scripts fit the elastic constants to them, and apply the published formulas.", "caveats": ["The ground state's runs didn't search the filling of the open d or f shell, so a state of lower energy, perhaps with a gap, may have been missed."]}, "values": {"longitudinal_sound_speed_of_a_polycrystal_in_km/s": null, "shear_sound_speed_of_a_polycrystal_in_km/s": null, "Debye_mean_of_the_sound_speeds_in_km/s": null, "highest_sound_speed_in_any_direction_in_km/s": null, "lowest_sound_speed_in_any_direction_in_km/s": null, "acoustic_impedance_of_a_polycrystal_in_MRayl": null, "Debye_temperature_from_the_elastic_constants_in_K": null, "least_lattice_thermal_conductivity_at_300_K_by_Cahill's_model_in_W/(m_K)": null, "lattice_thermal_conductivity_at_300_K_by_Slack's_formula_in_W/(m_K)": null}, "structure": {"cell": {"a": 3.415, "c": 25.249}, "sites": [["Lu", "3a", 0, 0, 0], ["Fe", "6c", 0, 0, 0.213], ["O", "6c", 0, 0, 0.127], ["O", "6c", 0, 0, 0.2914]], "relaxed_in": "optB88-vdW", "starting_structure": "a calculated one from the Materials Project"}, "notes_on_the_results": {"notes": ["Sound, from the elastic constants by VASP's optB88-vdW: not settled, since a strained cell's calculation failed."]}, "run_times": {"this_calculation": ["The learned potential PET-OMat, finite-difference Hessian to precondition DFT's relaxation, 5 runs (14 atoms): 9 to 10 s each on 4 vCPUs (AMD EPYC), summing to 47 s.", "VASP, optB88-vdW relaxation in a fixed cell for the elastic constants, 4 runs (14 atoms, 1,008 k-points, spin-polarised): from 2.3 h (3 steps) to 3.4 h (4 steps) on 16 vCPUs (AMD EPYC), summing to 12 h.", "VASP, optB88-vdW relaxation in a fixed cell for the elastic constants, unfinished (14 atoms, 1,008 k-points, spin-polarised): 6.0 h on 16 vCPUs (AMD EPYC).", "Together these used 282 vCPU-hours."]}}